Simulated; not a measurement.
{"formula": "ZnInGaO4", "space_group": "R3m", "property": "point defect", "of": {"defect": "Cr on In's site"}, "method": {"name": "DD-RSH-CAM supercell at one k-point, with the atoms relaxed from where r²SCAN left them after a search in PBEsol, and corrected for its size", "program": "VASP 6.6.1, with our DFT code for the band gap and the permittivities, and pydefect 0.10.1 for the correction", "known_error": "Only four levels of V to Ni in semiconductors were checked, which were 0.5 eV from measured ones on average and up to 1.2; those tests had no relaxation in the hybrid. This method failed a later check on 3d metals on a host atom's site, though it would have passed without the cases in Ge. It missed 4 of 13 measured levels, and we allowed at most a fifth. With each missed one put at a band edge, it was off by 27% of the gap on average, and a guess of mid-gap by 28%. That leaves out 32 more, which it hadn't settled or hadn't been run for. Of the 8 in hosts other than Ge it missed 1, and was off by 19%, against that guess's 23%."}, "notes": ["Charges from +3 to −1 were calculated, in a supercell of 63 atoms whose images lie 9.9 Å apart. There, at one mean-value k-point, away from Γ, VASP relaxed 32 defect structures with PBEsol, and then, with r²SCAN, the best at each charge that the defect held. A relaxation stops, often at its first step in the second functional, once it is predicted to gain under 4 meV more in the first or 8 meV in the second, and that gain is counted. One that runs out of steps may have up to 50 meV left. The size correction (after Kumagai and Oba) uses a static permittivity of 9.4 to 13.0 by axis.", "Only the nearest neighbours are listed, so longer bonds may be left out.", "The remaining notes are on the crystal's structure and ground state.", "The gap of an oxide of Zn, Cd, In or tetravalent Sn in r²SCAN is often half the real one."], "caution": "Some of these results are doubtful; see the notes after them.", "values": {"stable_charges": null, "transition_levels": null}, "structure": {"cell": {"a": 3.311, "c": 25.764}, "sites": [["Zn", "3a", 0, 0, 0], ["In", "3a", 0, 0, 0.2157], ["Ga", "3a", 0, 0, 0.4316], ["O", "3a", 0, 0, 0.0977], ["O", "3a", 0, 0, 0.3553], ["O", "3a", 0, 0, 0.5074], ["O", "3a", 0, 0, 0.9235]], "relaxed_in": "r²SCAN", "starting_structure": "a calculated one from the Materials Project"}, "ground_state": {"method": "r²SCAN", "program": "our DFT code", "energy_above_hull_meV_per_atom": 22, "magnetic_order": "none"}, "notes_on_the_results": {"notes": ["The defect's levels aren't settled, since at a charge of −1 a run didn't finish or didn't settle. The study goes on without counting those runs of the defect, so none of the numbers below is settled. That leaves no calculated state at a charge of −1, though one there may be stable. It may lie far lower, so any formation energy below may be far too high, and any charge beyond those that were calculated is a guess.", "VASP then relaxed the perfect cell and four of the defect's structures in DD-RSH-CAM, on the same lattice. The perfect cell's atoms moved by up to 0.02 Å, which gained 0.05 eV, and the defect's structures were given the same moves beforehand. The valence-band top is the perfect cell's highest level, moved by r²SCAN's step from its k-point to the true top. The gap of 4.47 eV is DD-RSH-CAM's by our DFT code on r²SCAN's structure, plus the 0.05 eV by which relaxing widened it at the cell's k-point. DD-RSH-CAM's share of exact exchange falls from 100% at short range to 24% at long range, which is the inverse of the crystal's electronic permittivity, and is half way between at 0.3 Å.", "As the Fermi level rises through the gap, the defect's charge goes from +2 to +1, then 0. (+2/+1) lies 0.85 eV above the valence-band top and 3.62 eV below the conduction-band bottom. (+1/0) lies 1.20 eV above the valence-band top and 3.26 eV below the conduction-band bottom.", "Counting from the valence-band top, the study from r²SCAN's energies, in HSE06's gap of 3.0 eV, has (+3/+2) at 0.03 eV; (+2/+1) at 0.45 eV; (+1/0) at 1.15 eV. That puts (+3/+2) 2.98 eV, (+2/+1) 2.56 eV and (+1/0) 1.86 eV below HSE06's conduction-band bottom.", "At a charge of +2, with one unpaired electron and 65% of the atoms' spin on one Cr, it has 6 O at 1.89 to 1.99 Å, where In had 6 O at 2.18 Å. At a charge of +1, with two unpaired electrons and 89% of the atoms' spin on one Cr, it has 6 O at 1.92 to 1.99 Å, where In had 6 O at 2.18 Å. At a charge of 0, with three unpaired electrons and 95% of the atoms' spin on one Cr, it has 6 O at 2.05 Å, where In had 6 O at 2.18 Å.", "The defect's own relaxation in DD-RSH-CAM gained 0.43 eV at +3, 0.83 eV at +2, 0.05 eV at +1 and 0.01 eV at 0.", "At a charge of +1 the defect can capture an electron from the conduction-band bottom, which frees 3.26 eV. Its luminescence isn't settled, since its levels aren't, so these numbers are only for information. The atoms then move, by 1.4 amu^½ Å in mass-weighted distance, and give 1.08 eV to phonons, so the emission peaks at 2.18 eV. Of that relaxation, 0.34 eV is the correction for the cell's size, mostly for the ions' polarisation beyond it. The motion and its forces are only those within the cell. By the forces that set off that motion, the phonons' mean energy is 74 meV, and so the Huang–Rhys factor is 15. That makes the band 0.67 eV wide at half its height in the cold, and 0.71 eV at 300 K. The two states' parabolas cross 1.1 eV up, which is the classical barrier to capture without light. Any error in DD-RSH-CAM's gap passes into these energies.", "At a charge of +1 at least one starting structure didn't settle, or rearranged the whole cell, and is left out. Where Cr has a partly filled d or f shell, its levels are less sure, since its starting structures and spins come from semilocal functionals, and a hybrid too can misplace such a shell.", "No functional gave this defect settled charges or levels, so there are none to compare.", "Across a series of dopants on In's site in this crystal, r²SCAN, HSE06 and DD-RSH-CAM only partly agree on the trend of the levels that all three give as values. Among 10 dopants, 23 pairs of those levels have the same charges and lie at least 5% of the gap apart in some functional, and all three put 18 of these pairs in the same order. That leaves out any level that one of them doesn't settle, on which they may agree less. On whether a dopant can turn positive, negative, both or neither anywhere in the gap, they agree for 10 of the 11 whose stable charges all three give."]}, "run_times": {"this_property": ["Our DFT code, r²SCAN DFPT permittivity and Born charges with their ground state (7 atoms, 256 k-points, further k-points of its own for the field's response): 12 s on 16 vCPUs (AMD EPYC).", "Our DFT code, RPA@r²SCAN dielectric matrix at one q-point with its ground state (7 atoms, 16 k-points, 732 empty bands, 150 eV screening cutoff): 9 s on 4 vCPUs (AMD EPYC).", "Our DFT code, DD-RSH-CAM single point (7 atoms, 121 k-points): 15 s on 16 vCPUs (AMD EPYC).", "Our DFT code, DD-RSH-CAM's screened stand-in single point with band energies (7 atoms, 121 k-points, bands at 3 k-points): 36 s on 16 vCPUs (AMD EPYC).", "Our DFT code, r²SCAN single point (7 atoms, 121 k-points): 4 s on 4 vCPUs (AMD EPYC).", "Our DFT code, HSE06 single point with band energies (7 atoms, 121 k-points, bands at 3 k-points): 31 s on 16 vCPUs (AMD EPYC).", "Our DFT code, r²SCAN single point with band energies (7 atoms, 432 k-points, bands at 4 k-points): 5 s on 4 vCPUs (AMD EPYC).", "Our DFT code, r²SCAN DFPT Γ-point phonons, permittivity and Born charges with their ground state (7 atoms, 256 k-points, further k-points of its own for the field's response): 15 s on 16 vCPUs (AMD EPYC).", "pydefect, finite-size charge corrections, 35 runs: 1 to 3 s each on 4 vCPUs, summing to 80 s.", "Its runs, timed or not, include those on the perfect crystal, and the semilocal search for the defect's structures."]}}